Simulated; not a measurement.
{"formula": "SrO", "space_group": "Fm-3m", "property": "point defect", "of": {"defect": "O vacancy"}, "method": {"name": "r²SCAN supercell at one k-point, searched from several starting structures in PBEsol, corrected for its size, and set against HSE06's band edges", "program": "VASP 6.6.1, with our DFT code for the band edges and the permittivity, and pydefect 0.10.1 for the correction", "known_error": "Seven anion vacancies' levels were 0.6 eV from measured ones on average; formation energies were 0.5 eV off for Schottky and Frenkel pairs, nearly all in halides, and a like calculation of neutral oxygen vacancies was 0.8 eV off."}, "notes": ["Charges from +2 to 0 were calculated, in a supercell of 54 atoms whose images lie 10.9 Å apart. There, at one mean-value k-point, away from Γ, VASP relaxed five defect structures with PBEsol, and then, with r²SCAN, the best at each charge that the defect held. A relaxation stops, often at its first step in the second functional, once it is predicted to gain under 4 meV more in the first or 8 meV in the second, and that gain is counted. One that runs out of steps may have up to 50 meV left. The size correction (after Kumagai and Oba) uses a static permittivity of 17.0.", "The remaining notes are on the crystal's structure and ground state.", "The gap in r²SCAN is typically 20 to 30% too narrow, by our tests."], "caution": "Some of these results are doubtful; see the notes after them.", "structure": {"cell": {"a": 5.16}, "sites": [["Sr", "4a", 0, 0, 0], ["O", "4b", 0.5, 0.5, 0.5]], "relaxed_in": "r²SCAN", "starting_structure": "a measured one from the Crystallography Open Database"}, "values": {"host_band_gap_eV": 4.8, "stable_charges": [2, 1, 0], "further_charges_may_be_stable": true, "transition_levels": [{"charges": "+2/+1", "above_valence_band_eV": 2.2, "below_conduction_band_eV": 2.6}, {"charges": "+1/0", "above_valence_band_eV": 3.94, "below_conduction_band_eV": 0.86}], "formation_energy_with_fermi_level_at_valence_band_top_eV": {"+2": -5.15, "+1": -2.96, "0": 0.98}, "formation_energy_with_fermi_level_in_mid_gap_eV": -0.56, "growth_for_these_energies": {"favours_the_defect": "most", "chemical_potentials_from_elements_at_0_K_eV": {"O": -5.95}, "in_equilibrium_with": ["elemental Sr"]}, "opposite_growth": {"chemical_potentials_from_elements_at_0_K_eV": {"O": -1.1}, "in_equilibrium_with": ["O₂ gas at 1000 K and 1 bar"], "adds_to_formation_energy_eV": 4.85}, "unpaired_electrons": {"+2": 0, "+1": 1, "0": 0}, "capture_of_a_carrier": {"charge_before": 2, "captures": "electron", "zero_phonon_line_eV": 2.6, "relaxation_energy_eV": 0.8, "mean_phonon_energy_meV": 43, "huang_rhys_factor": 18.5, "classical_barrier_to_nonradiative_capture_eV": 1.0, "emission_peak_if_radiative_eV": 1.79, "emission_width_at_300_K_eV": 0.53}}, "ground_state": {"method": "r²SCAN", "program": "our DFT code", "energy_above_hull_meV_per_atom": 0, "magnetic_order": "none"}, "notes_on_the_results": {"notes": ["Aligned by the mean electrostatic potential, HSE06's valence-band top lies 0.74 eV below r²SCAN's, and its conduction-band bottom 0.31 eV above r²SCAN's, whose gap is 3.75 eV with the supercell's settings. Unless it is said below, a deep level stays put while those edges move, so its depth changes by that edge's shift.", "At a charge of +2, its 6 nearest Sr (at first 2.58 Å away) move about 0.2 Å outwards. At a charge of +1, with one unpaired electron and 66% of the atoms' spin on six Sr, its 6 nearest Sr (at first 2.58 Å away) move about 0.1 Å outwards. At a charge of 0, its 6 nearest Sr (at first 2.58 Å away) move about 0.05 Å outwards.", "At a charge of +2 the defect can capture an electron from the conduction-band bottom, which frees 2.60 eV. The atoms then move, by 1.8 amu^½ Å in mass-weighted distance, and give 0.80 eV to phonons, so the emission peaks at 1.79 eV. Of that relaxation, 0.49 eV is the correction for the cell's size, mostly for the ions' polarisation beyond it. The motion and its forces are only those within the cell. By the forces that set off that motion, the phonons' mean energy is 43 meV, and so the Huang–Rhys factor is 19. That makes the band 0.44 eV wide at half its height in the cold, and 0.53 eV at 300 K. The two states' parabolas cross 1.0 eV up, which is the classical barrier to capture without light. Any error in HSE06's gap passes into these energies. Stiff modes rule the phonons' mean energy, so the Huang–Rhys factor is a lower bound. In our tests in GaN, this method's emission peaks were 0.15 to 0.9 eV too low.", "No run was made at a negative charge, since the search stops where PBEsol shows no level of the defect's own for more electrons, so such a state isn't ruled out.", "O₂ is taken as no richer than at 1000 K and 1 bar, and all else is at 0 K. With the Fermi level less than 2.96 eV above the valence-band top its energy is below zero, so it would form until it had pushed the Fermi level back.", "HSE06 often makes so wide a gap too narrow, by a few tenths of an eV or, in the widest, by over 2 eV, so levels may lie further from one edge or both than is given, and one just inside the true gap may be missed. The edges' error also passes into the formation energies of charged states, and of those with a shallow or localised carrier.", "The remaining notes are on the crystal's structure and ground state.", "Learned potentials relaxed some other structures of this formula and put them higher, and DFT didn't calculate them, so one may still be lower."]}, "run_times": {"this_property": ["Our DFT code, r²SCAN single point (2 atoms, 7×7×7 k-mesh): 2 s on 4 vCPUs (AMD EPYC).", "Our DFT code, HSE06 single point with band energies (2 atoms, 5×5×5 k-mesh, bands at 2 k-points): 4 s on 16 vCPUs (AMD EPYC).", "Our DFT code, r²SCAN single point with band energies (2 atoms, 8×8×8 k-mesh, bands at 4 k-points): 2 s on 4 vCPUs (AMD EPYC).", "Our DFT code, r²SCAN DFPT Γ-point phonons, permittivity and Born charges with their ground state (2 atoms, 7×7×7 k-mesh, 7×7×7 k-mesh for the density and further k-points of its own for the field's response): 7 s on 4 vCPUs (AMD EPYC).", "pydefect, finite-size charge corrections, 7 runs: 2 s each on 4 vCPUs (Intel Xeon), summing to 14 s.", "Its runs, timed or not, include those on the perfect crystal, and any on an element, but not those behind its hull of competing phases."]}}